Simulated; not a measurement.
{"formula": "Cr3TeI7", "space_group": "P3m1", "property": "magnetic ground state among collinear orders", "method": {"name": "r²SCAN+U+rVV10 (U = 1 eV on Cr)", "program": "dft", "known_error": "On oxides and halides with a U in our tests, it told rightly whether a magnet has a net moment or is an antiferromagnet in 158 of 184, missed measured ordered moments by 0.3 μB on average, and gave an order to 10 of 11 that really have none. Its competing phases and elements may have used any of our builds. Put on one zero, their energies agreed within 0.13 meV per atom in nine of ten, but about one magnetic run in fifty ended in another state."}, "notes": ["The moments are spins alone, and a site's is that within a sphere whose radius is about 0.4 of its atom's shortest bond.", "A label such as I1 counts that element's sites, in the structure's order.", "The values with spin–orbit coupling rest on a further run, with no atom moved and the spins started along c. All the others leave it out.", "In our tests on five chlorides and bromides, the gap in r²SCAN with a U was up to 1.5 eV too narrow.", "With spin–orbit coupling a gap in r²SCAN+U+rVV10 is usually too narrow, so it needn't be nearer the real one than the gap without."], "caution": "Some of these results are doubtful; see the notes after them.", "values": {"magnetic_order": "ferromagnetic", "kind_of_order_is_decided_in_this_method": true, "net_moment_μB_per_formula_unit": 9.0, "magnetisation_T": 0.29, "site_moments_μB": {"Cr": 3.27, "Te": -0.34, "I1": -0.07, "I2": -0.1, "I3": -0.11}, "with_spin_orbit": {"sizes_of_spin_moments_μB": {"Cr": 3.29, "Te": 0.33}, "net_spin_moment_μB_per_formula_unit": 9.07}, "without_it_on_the_same_k_points": {"sizes_of_spin_moments_μB": {"Cr": 3.27, "Te": 0.34}, "net_spin_moment_μB_per_formula_unit": 9.0}, "list_of_orders": [{"order": "parallel spins", "energy_meV_per_magnetic_atom": 0}, {"order": "spins opposed in none of the Cr–Cr pairs at 3.94 Å, none at 4.02 Å and all at 6.55 Å", "energy_meV_per_magnetic_atom": 3.6}, {"order": "spins opposed in none of the Cr–Cr pairs at 3.94 Å, 2/3 at 4.02 Å and none at 6.55 Å", "energy_meV_per_magnetic_atom": 4.1}, {"order": "spins opposed in none of the Cr–Cr pairs at 3.94 Å, 2/3 at 4.02 Å and all at 6.55 Å", "energy_meV_per_magnetic_atom": 8.7}]}, "structure": {"cell": {"a": 7.957, "c": 6.552}, "sites": [["Cr", "3d", 0.165, 0.835, 0], ["Te", "1a", 0, 0, 0.2286], ["I", "1b", "1/3", "2/3", 0.7512], ["I", "3d", 0.4967, 0.5033, 0.2355], ["I", "3d", 0.8376, 0.1624, 0.7608]], "relaxed_in": "r²SCAN+U+rVV10 (U = 1 eV on Cr)", "starting_structure": "a calculated one, made by putting other elements into a structure from the Materials Project or the Crystallography Open Database and relaxing it with the learned potential PET-OMat"}, "ground_state": {"method": "r²SCAN+U+rVV10", "program": "dft", "energy_above_hull_meV_per_atom": 14}, "notes_on_the_results": {"notes": ["By their coarse meshes of k-points, the list's energies can be several meV off.", "This is the lowest state found from 13 collinear starts. The list's distances and energies, per Cr, are from rougher runs with fewer k-points, on the structure relaxed from parallel spins. With the two compared states relaxed and with the full k-points, the best other state (spins opposed in none of the pairs at 3.94 Å, 2/3 at 4.02 Å and none at 6.55 Å) lies 3.4 meV per Cr higher. The list leaves out further states, from +49 up."]}}